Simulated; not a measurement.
{"formula": "La2Ni3PdP4", "space_group": "P-4m2", "property": "plasma frequency and Fermi velocity", "method": {"name": "r²SCAN", "program": "The DFT code and BoltzTraP2 26.3.1", "known_error": "In our tests on 28 metals, its plasma frequencies missed the measured ones by 13% in the median and were mostly too high, most of all in the magnets Fe and FeSn, at 1.7 and 2.6 times the measured."}, "notes": ["BoltzTraP2 interpolated the bands from 798 irreducible k-points. The sums over the Fermi surface are at 300 K, without spin–orbit coupling. The plasma frequency is Drude's, unscreened. All electrons are taken to have one mean free path λ, which isn't calculated. Correlations that make electrons heavier are left out."], "values": {"plasma_frequency_eV": 3.51, "rms_fermi_velocity_1e5_m_per_s": 4.57, "resistivity_times_mean_free_path_1e-16_ohm_m2": 19.4, "lowest_plasma_frequency_eV": 2.55, "highest_plasma_frequency_eV": 3.9, "resistivity_times_mean_free_path_along_best_axis_1e-16_ohm_m2": 15.2, "resistivity_times_mean_free_path_along_worst_axis_1e-16_ohm_m2": 43.6}, "structure": {"cell": {"a": 4.158, "c": 9.287}, "sites": [["La", "2g", 0, 0.5, 0.2568], ["Ni", "1a", 0, 0, 0], ["Ni", "2g", 0, 0.5, 0.6068], ["Pd", "1b", 0.5, 0.5, 0], ["P", "1c", 0.5, 0.5, 0.5], ["P", "1d", 0, 0, 0.5], ["P", "2g", 0, 0.5, 0.8623]], "relaxed_in": "r²SCAN", "starting_structure": "a calculated one from the Alexandria database"}, "ground_state": {"method": "r²SCAN", "program": "dft", "energy_above_hull_meV_per_atom": 20, "magnetic_order": "none"}, "notes_on_the_results": {"notes": ["The plasma frequency is 3.90 eV in the ab plane and 2.55 along c, with a root mean square of 3.51. On their own k-mesh, these sums have 0.36 states per eV and atom at the Fermi level.", "The resistivity times λ is 15.2 × 10⁻¹⁶ Ω m² in the ab plane and 43.6 along c, with a harmonic mean of 19.4."]}, "run_times": {"this_property": ["r²SCAN single point with band energies (10 atoms, 294 k-points, bands at 60 k-points): 25 s on 4 vCPUs (AMD EPYC).", "r²SCAN single point with band energies, 6 runs (10 atoms, 294 k-points): from 13 s (bands at 126 k-points) to 26 s (bands at 798 k-points) on 16 vCPUs (AMD EPYC), summing to 2.0 min.", "BoltzTraP2, band interpolation and Boltzmann transport, 4 runs (10 atoms, 6 bands): from 3 s (60 irreducible k-points) to 7 s (798 irreducible k-points) on 4 vCPUs (AMD EPYC), summing to 17 s.", "Together these used 35 vCPU-minutes."]}}